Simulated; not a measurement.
{"formula": "AgGaS2", "space_group": "Pna2_1", "property": "lattice thermal conductivity", "of": {"temperature_K": 300}, "method": {"name": "the phonons' Boltzmann equation with three-phonon, four-phonon and isotope scattering, and wave-like tunnelling between branches, on forces from r²SCAN", "program": "The DFT code, phono3py 4.13 and FourPhonon 1.3, with our own scripts for the force constants", "known_error": "In our test of r²SCAN near 300 K on 44 crystals that are bonded in three dimensions, it lay typically 13% above single crystals' measured values and 50% above polycrystals', and one in ten was off by a factor of 2."}, "notes": ["The crystal is taken as perfectly ordered, and any mixing of its elements on one kind of site, as in a solid solution, would usually lower the conductivity, and greatly if their masses differ widely.", "The conductivity is a mean over directions, for the perfect lattice as it is at 0 K, whether or not that survives to this temperature.", "The force constants were fitted to the forces in 86 randomly displaced supercells, with Born charges found by perturbation theory with r²SCAN.", "The strongest bonds set the cubic forces' share, which says little of a loosely held atom.", "The carriers' medians are weighted by the heat that each mode carries, and that of the free path needn't be the product of the other two. These medians follow whichever modes still carry the heat, so more scattering can raise them.", "Branches are counted from the lowest at each wavevector.", "The phonons' mesh has 441 wavevectors, and a listed mode's share of the heat is that of all its equivalent wavevectors together. The modes nearest Γ also stand for the longer waves that the mesh misses, so their shares, and those of the lowest frequencies, depend on the mesh. The four-phonon rates are sampled at random, so the lifetime and share of a mode that is scattered mostly that way can be far off.", "Tunnelling between branches is in the conductivity, and is left out of the shares of the heat and of the medians.", "Wavevectors q are in the reciprocal axes of the conventional cell.", "The remaining notes are on the crystal's structure and ground state.", "r²SCAN puts Cu's and Ag's filled d levels too high, so such a compound's gap is typically 0.6 to 1.1 eV too narrow, and can close."], "structure": {"cell": {"a": 6.631, "b": 8.043, "c": 6.478}, "sites": [["Ag", "4a", 0.0856, 0.1263, 0], ["Ga", "4a", 0.0689, 0.6261, 0.008], ["S", "4a", 0.0589, 0.6083, 0.6545], ["S", "4a", 0.1001, 0.1404, 0.6097]], "relaxed_in": "r²SCAN", "starting_structure": "a guess, made by putting other elements into another crystal's structure, and relaxing or resizing it with learned potentials"}, "values": {"conductivity_W_per_m_K": 0.97, "conductivity_by_axis_W_per_m_K": {"a": 0.95, "b": 0.97, "c": 0.98}, "isotopically_pure_conductivity_W_per_m_K": 0.98, "conductivity_in_100_nm_grains_W_per_m_K": 0.7, "conductivity_by_axis_within_one_100_nm_grain_W_per_m_K": {"a": 0.66, "b": 0.68, "c": 0.75}, "frequency_below_which_heat_is_carried_in_100_nm_grains_cm-1": {"50%": 34, "90%": 151}, "percent_of_heat_by_the_lowest_three_branches_in_100_nm_grains": 55, "lattice_thermal_diffusivity_mm2_per_s": 0.55, "isochoric_heat_capacity_MJ_per_m3_K": 1.75, "heat_carriers": {"median_free_path_nm": 30, "median_speed_km_per_s": 1.8, "median_lifetime_ps": 16, "percent_of_heat_capacity_that_carries_half_the_heat": 0.35}, "frequency_below_which_heat_is_carried_cm-1": {"50%": 26, "90%": 121}, "percent_of_heat_by_frequency_cm-1": {"0 to 50": 74, "50 to 100": 8, "100 to 150": 11, "150 to 200": 1, "200 to 250": 1, "250 to 300": 1, "over 300": 5}, "percent_of_heat_by_branch": {"1": 26, "2": 31, "3": 11, "4": 2, "5": 1, "6": 1, "7 to 48": 27}, "modes_that_carry_the_most_heat": [{"branch": 1, "at": "q = (1/7, 0, 0)", "equivalent_wavevectors": 2, "frequency_cm-1": 14, "speed_km_per_s": 1.9, "lifetime_ps": 120, "percent_of_heat": 5.9}, {"branch": 2, "at": "q = (0, 1/7, 0)", "equivalent_wavevectors": 2, "frequency_cm-1": 13, "speed_km_per_s": 2.1, "lifetime_ps": 120, "percent_of_heat": 5.4}, {"branch": 2, "at": "q = (1/7, 1/7, 0)", "equivalent_wavevectors": 4, "frequency_cm-1": 19, "speed_km_per_s": 1.8, "lifetime_ps": 72, "percent_of_heat": 5.2}, {"branch": 3, "at": "q = (0, 1/7, 0)", "equivalent_wavevectors": 2, "frequency_cm-1": 26, "speed_km_per_s": 4.2, "lifetime_ps": 24, "percent_of_heat": 4.5}, {"branch": 2, "at": "q = (0, 1/7, 1/9)", "equivalent_wavevectors": 4, "frequency_cm-1": 20, "speed_km_per_s": 2.2, "lifetime_ps": 39, "percent_of_heat": 3.7}, {"branch": 1, "at": "q = (0, 0, 1/9)", "equivalent_wavevectors": 2, "frequency_cm-1": 10, "speed_km_per_s": 1.7, "lifetime_ps": 100, "percent_of_heat": 3.1}, {"branch": 3, "at": "q = (1/7, 0, 0)", "equivalent_wavevectors": 2, "frequency_cm-1": 30, "speed_km_per_s": 3.3, "lifetime_ps": 19, "percent_of_heat": 3.0}, {"branch": 2, "at": "q = (0, 0, 1/9)", "equivalent_wavevectors": 2, "frequency_cm-1": 11, "speed_km_per_s": 1.9, "lifetime_ps": 81, "percent_of_heat": 2.9}], "heat_capacity_weighted_anharmonic_linewidth_percent_of_frequency": 3.6, "cubic_forces_at_classical_thermal_displacements_percent_of_harmonic": 22, "four_phonon_percent_of_heat_carrying_phonons_scattering": 22, "tunnelling_percent_of_conductivity": 12}, "measured": ["Measured on AgGaS2 (chalcopyrite, I-42d): thermal conductivity 0.015 W/(cm K), or 1.5 W/(m K).", "Measured on AgGaS2 (I-42d): thermal conductivity 1.5 W/(m K) (in the basal plane, 293 K).", "Measured on AgGaS2 (I-42d): thermal conductivity 1.4 W/(m K) (along c, 293 K).", "Measured on AgGaS2 (chalcopyrite, I-42d): thermal conductivity 0.015 W/(cm K).", "Measured on AgGaS2 (I-42d): thermal conductivity 1.4 W/(m K) (along c, 300 K)."], "ground_state": {"method": "r²SCAN", "program": "dft", "energy_above_hull_meV_per_atom": 0, "magnetic_order": "none"}, "notes_on_the_results": {"notes": ["The conductivity would be 30% higher without four-phonon scattering, and unchanged in the relaxation-time approximation.", "Our own correction for the longest sound waves, which phono3py's mesh samples poorly, gives 17% of the conductivity.", "The grains' walls are taken to scatter every phonon. The conductivity in grains includes 0.12 W/(m K) of tunnelling, which was calculated again with the walls' scattering added to the modes' widths. The values by axis within one grain include tunnelling.", "Tunnelling isn't calculated again for the mean values without four-phonon scattering and with one isotope of each element, but is held at 0.12 W/(m K).", "By the fitted force constants, the lowest optical mode at Γ is 36 cm⁻¹, with 84% of its kinetic energy on Ag and 12% on S; and the lowest mode of the waves that double the cell, at q = (0, 1/2, 0), is 32 cm⁻¹, with 71% of its kinetic energy on Ag, 16% on S and 13% on Ga. Under 40 cm⁻¹ the fit can be off by tens of cm⁻¹, and can hide a weak instability. A mode can be low because its atoms are heavy, so these shares needn't show which atom is held most loosely.", "A separate calculation of its harmonic spectrum, by frozen waves, found no imaginary mode at its own wavevectors."]}, "run_times": {"this_property": ["Drawing of randomly displaced supercells: 3 s on 4 vCPUs (Intel Xeon).", "r²SCAN single point, 90 runs: from 8 s (48 atoms, 6 k-points) to 37 s (80 atoms, 12 k-points) on 16 vCPUs (AMD EPYC), summing to 24 min.", "r²SCAN DFPT permittivity and Born charges with their ground state (16 atoms, 48 k-points, further k-points of its own for the field's response): 54 s on 16 vCPUs (AMD EPYC).", "phono3py and FourPhonon, phonon Boltzmann transport with three-phonon scattering and randomly sampled four-phonon processes, after a fit of force constants to given forces (16 atoms, 441 three-phonon q-points): 3.8 min on 16 vCPUs (AMD EPYC).", "Together these used 7.6 vCPU-hours."]}}